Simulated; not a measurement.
{"molecule": "Si(NMe2)3(OMe)", "what": "How tris(dimethylamino)(methoxy)silane ionises, takes up an electron and breaks into ions, in the gas", "formula": "C7H21N3OSi", "ligands": {"NMe2": "dimethylamido", "OMe": "methoxo"}, "about": "Each species is calculated as one molecule in vacuum, in its lowest form found. Molecules are chosen to fill series, and some have never been made.", "series": ["The ions of Si(OMe)X3, in the gas", "The ions of Si(NMe2)3X, in the gas", "The ions of Si(NMe2)ₙ(OMe), in the gas", "The ions of Si(NMe2)₄₋ₙ(OMe)ₙ, in the gas", "Ions by the loss of X from Si(OMe)X3, in the gas", "Ions by the loss of NMe2 from Si(NMe2)3X, in the gas", "Ions by the loss of NMe2 from Si(NMe2)ₙ(OMe), in the gas", "Ions by the loss of NMe2 from Si(NMe2)₄₋ₙ(OMe)ₙ, in the gas", "Ions by the loss of OMe from Si(OMe)X3, in the gas", "Ions by the loss of X from Si(NMe2)3X, in the gas", "Ions by the loss of OMe from Si(NMe2)ₙ(OMe), in the gas", "Ions by the loss of OMe from Si(NMe2)₄₋ₙ(OMe)ₙ, in the gas"], "method": {"program": "PySCF 2.15.1, with density fitting. Our own code converges most of its orbitals, by direct minimisation, moves the atoms, and does some of its sums in a faster order.", "structures": "Relaxed in ωB97X-D3(BJ) and def2-TZVP (def2-SVP on C and H past 12 atoms), with core potentials beyond Kr, and with diffuse s and p functions for an anion. Differences of its forces gave the harmonic vibrations. Hirshfeld's charges and spins rest on spherical, spin-restricted Hartree–Fock atoms in their ground configurations, with fractional fillings.", "search": "A neutral's shapes, conformers and spins were searched with the learned potential OrbMol-v2, and then with DFT. Each ion was relaxed in its likely spins, first in def2-SVP, from the neutral's structure, from forms that the potential proposed and, with up to 8 atoms, from stretched and bent ones. NMe2⁺ also started with a hydrogen moved on to the radical's N, O or S. An ion is given in the lowest form that any start reached, even if its bonds changed. Other isomers weren't searched for, and may lie lower.", "energies": "Differences of single points on those structures, with all electrons and scalar relativity (X2C), in x2c-TZVPPall with diffuse s, p and d functions (on H, x2c-TZVPall with a diffuse s). Each electronic state is the lowest found in ωB97X-D3(BJ), and the other methods start from it. Open shells are unrestricted, and so is a singlet where that was found to lower it. The main method is ωB97M-V, whose VV10 term is added after convergence, and B2GP-PLYP is a double hybrid. Each species has the spin that is lowest in ωB97M-V, unless all three other functionals put another lower. PBE0, and r²SCAN more so, tend to spread a hole or an extra electron too widely, which makes such ions too stable. An anion counts only if it holds its electron, in ωB97M-V and at its own structure, since the energy of one that doesn't depends on the basis.", "shared_terms": "Every method's value includes the same spin–orbit shift, from two-component X2C with Boettger's screening, in a split-valence basis, with 30% exact and 70% non-collinear Slater exchange, whose spin part is scaled where a transition metal's spin would otherwise change. In tests that scaling itself lowered a state by up to 0.14 eV (2% of an ionisation energy), and which states had it isn't recorded. The shift can also miss much of a degenerate level's lowering, which matters most in small radicals of heavy metals. Adiabatic values and thresholds are for 0 K, with the same unscaled zero-point energies. Vertical ones have none. An affinity is positive where the anion lies below the neutral.", "neutrals_whose_search_was_refined_in_PBE0-D3(BJ)_in_dft": ["Si(NMe2)3(OMe)", "Si(NMe2)2(OMe)", "NMe2", "Si(NMe2)3", "OCH3"]}, "checks_against_measurements": ["On 58 measured vertical ionisation energies of main-group molecules (all closed-shell, and mostly halides, hydrides and organics), ωB97M-V is off by a mean of 0.14 eV (1.3%), which passes the limit of 3% that was set beforehand, as do its trends. It had no case like this one, so this counts as unchecked.", "On 34 measured adiabatic ionisation energies of main-group molecules (mostly small hydrides, halides and alkyls, and none of Ga, In, Sn or Zn), ωB97M-V is off by a mean of 0.16 eV (1.6%), which passes the limit of 3% that was set beforehand, as do its trends. It had no case like this one, so this counts as unchecked.", "On 16 measured thresholds of dissociative ionisation (of halomethanes, three hydrides and three carbonyls), ωB97M-V is off by a mean of 0.25 eV (2.1%), which passes the limit of 3% that was set beforehand, as do its trends. It had no case like this one, so this counts as unchecked.", "Vertical affinities and the other thresholds have no check of their own."], "check_of_the_search": "120 of these molecules, of up to 25 atoms, were drawn at random and calculated again from other starts, with twice the search. Of 63 main-group ones, 59 kept their ionisation energies and adiabatic affinity within 0.05 eV (about 0.5% of an ionisation energy), and in 1 a value changed by over 0.2 eV or only one search found the ion. Of 57 with a transition metal, 54 kept their ionisation energies and adiabatic affinity within 0.05 eV (about 0.5% of an ionisation energy), and in none a value changed by over 0.2 eV or only one search found the ion.", "check_in_a_second_code": "Psi4 1.11 repeated ωB97M-V's single points for 56 small molecules drawn at random, from its own first guess and with no search for the electronic state. Of 99 adiabatic ionisation energies and affinities, 88 agree within 0.02 eV (about 0.2% of an ionisation energy, or 1% of an affinity), and 9 differ by over 0.1 eV. In 8 of those Psi4's total energies are the higher, as they would be if it stopped in a higher state. The median difference is 0.3 meV. ", "ionisation": {"vertical_ionisation_energy": {"eV": {"ωB97M-V": 7.93, "PBE0-D3(BJ)": 7.45, "r²SCAN-D4": 7.12, "B2GP-PLYP-D3(BJ)": 7.96}, "agreement": "They agree on its sign, and span 0.84 eV (11% of ωB97M-V's).", "of_which_eV": {"spin–orbit": 0.0}}, "adiabatic_ionisation_energy": {"eV": {"ωB97M-V": 7.31, "PBE0-D3(BJ)": 6.99, "r²SCAN-D4": 6.78, "B2GP-PLYP-D3(BJ)": 7.21}, "agreement": "They agree on its sign, and span 0.53 eV (7% of ωB97M-V's).", "of_which_eV": {"zero-point": -0.02, "spin–orbit": 0.0}}, "the_ion's_relaxation_from_the_neutral's_structure_in_ωB97M-V_eV": -0.61, "the_orbital_that_is_emptied_in_ωB97M-V": {"percent_on": {"N 2p": 74, "H 1s": 18}, "rms_radius_Å": 2.2, "without_that_electron_it_is_a": "doublet"}}, "attachment": {"notes": ["At the neutral's structure, Si(NMe2)3(OMe)⁻ isn't bound in these calculations, so no vertical affinity is given.", "No form of Si(NMe2)3(OMe)⁻ was found that holds its electron and lies less than 1 eV above Si(NMe2)3(OMe), in ωB97X-D3(BJ) and without zero-point energy."]}, "breaking": {"a_threshold_is": "The least energy that an electron has to bring, for two parts at rest in their lowest forms. An ion can appear later than that, since no barrier or rate of breaking is calculated, and attachment happens only at the molecule's resonances, which aren't calculated either. A negative threshold means that the step gives out energy. To break a bond into neutrals or an ion pair, an electron usually has to excite the molecule first, which can take several eV more than the energy given. Only the breaks that are listed were calculated, and another, such as one within a ligand or the loss of H2 or HX, may need less.", "breaks": [{"parts": [{"species": "Si(NMe2)2(OMe)", "name": "bis(dimethylamido)(methoxo)silicon", "spins": {"Si(NMe2)2(OMe)": "doublet", "Si(NMe2)2(OMe)⁺": "singlet", "Si(NMe2)2(OMe)⁻": "singlet"}, "in_ωB97M-V_eV": {"adiabatic ionisation energy": 5.18, "adiabatic electron affinity": 1.2}}, {"species": "NMe2", "name": "dimethylaminyl radical", "spins": {"NMe2": "doublet", "NMe2⁺": "singlet", "NMe2⁻": "singlet"}, "in_ωB97M-V_eV": {"adiabatic ionisation energy, to NMe2⁺ (rearranged)": 5.76, "adiabatic electron affinity": 0.47}, "notes": ["NMe2⁺ has 1 stretched or broken C–H bond (1.97 Å) and 1 new N–H contact at a bonding distance (1.02 Å).", "In the search's def2-SVP, the lowest form with the neutral's bonds is a triplet 3.2 eV higher, which may not be a minimum."]}], "thresholds": [{"bond dissociation energy at 0 K": "Si(NMe2)3(OMe) → Si(NMe2)2(OMe) + NMe2", "eV": {"ωB97M-V": 4.38, "PBE0-D3(BJ)": 4.05, "r²SCAN-D4": 3.88, "B2GP-PLYP-D3(BJ)": 4.27}, "agreement": "They agree on its sign, and span 0.50 eV (11% of ωB97M-V's).", "of_which_eV": {"zero-point": -0.19, "spin–orbit": 0.0}}, {"dissociative ionisation": "e⁻ + Si(NMe2)3(OMe) → Si(NMe2)2(OMe)⁺ + NMe2 + 2 e⁻", "eV": {"ωB97M-V": 9.55, "PBE0-D3(BJ)": 9.44, "r²SCAN-D4": 9.31, "B2GP-PLYP-D3(BJ)": 9.47}, "agreement": "They agree on its sign, and span 0.24 eV (3% of ωB97M-V's).", "of_which_eV": {"zero-point": -0.1, "spin–orbit": 0.0}, "dissociation_energy_of_Si(NMe2)3(OMe)⁺_into_these_in_ωB97M-V_eV": 2.25}, {"dissociative ionisation": "e⁻ + Si(NMe2)3(OMe) → Si(NMe2)2(OMe) + NMe2⁺ (rearranged) + 2 e⁻", "eV": {"ωB97M-V": 10.13, "PBE0-D3(BJ)": 9.94, "r²SCAN-D4": 9.87, "B2GP-PLYP-D3(BJ)": 10.0}, "agreement": "They agree on its sign, and span 0.26 eV (3% of ωB97M-V's).", "of_which_eV": {"zero-point": -0.04, "spin–orbit": 0.0}, "dissociation_energy_of_Si(NMe2)3(OMe)⁺_into_these_in_ωB97M-V_eV": 2.83}, {"dissociative attachment": "e⁻ + Si(NMe2)3(OMe) → Si(NMe2)2(OMe)⁻ + NMe2", "eV": {"ωB97M-V": 3.18, "PBE0-D3(BJ)": 3.09, "r²SCAN-D4": 2.97, "B2GP-PLYP-D3(BJ)": 3.29}, "agreement": "They agree on its sign, and span 0.32 eV (10% of ωB97M-V's).", "of_which_eV": {"zero-point": -0.28, "spin–orbit": 0.0}}, {"dissociative attachment": "e⁻ + Si(NMe2)3(OMe) → Si(NMe2)2(OMe) + NMe2⁻", "eV": {"ωB97M-V": 3.91, "PBE0-D3(BJ)": 3.65, "r²SCAN-D4": 3.48, "B2GP-PLYP-D3(BJ)": 3.8}, "agreement": "They agree on its sign, and span 0.43 eV (11% of ωB97M-V's).", "of_which_eV": {"zero-point": -0.27, "spin–orbit": 0.0}}, {"ion pair": "e⁻ + Si(NMe2)3(OMe) → Si(NMe2)2(OMe)⁻ + NMe2⁺ (rearranged) + e⁻", "eV": {"ωB97M-V": 8.94, "PBE0-D3(BJ)": 8.98, "r²SCAN-D4": 8.96, "B2GP-PLYP-D3(BJ)": 9.02}, "agreement": "They agree on its sign, and span 0.08 eV (1% of ωB97M-V's).", "of_which_eV": {"zero-point": -0.13, "spin–orbit": 0.0}}]}, {"parts": [{"species": "Si(NMe2)3", "name": "tris(dimethylamido)silicon", "spins": {"Si(NMe2)3": "doublet", "Si(NMe2)3⁺": "singlet", "Si(NMe2)3⁻": "singlet"}, "in_ωB97M-V_eV": {"adiabatic ionisation energy": 4.78, "adiabatic electron affinity": 1.13}}, {"species": "OCH3", "name": "methoxy radical", "spins": {"OCH3": "doublet", "OCH3⁺": "singlet", "OCH3⁻": "singlet"}, "in_ωB97M-V_eV": {"adiabatic ionisation energy, to OCH3⁺ (rearranged)": 7.17, "adiabatic electron affinity": 1.46}, "notes": ["OCH3⁺ has 1 stretched or broken C–H bond (1.89 Å) and 1 new O–H contact at a bonding distance (0.98 Å).", "In the search's def2-SVP, the lowest form with the neutral's bonds is a triplet 3.5 eV higher, which may not be a minimum."]}], "thresholds": [{"bond dissociation energy at 0 K": "Si(NMe2)3(OMe) → Si(NMe2)3 + OCH3", "eV": {"ωB97M-V": 5.23, "PBE0-D3(BJ)": 4.87, "r²SCAN-D4": 4.8, "B2GP-PLYP-D3(BJ)": 5.18}, "agreement": "They agree on its sign, and span 0.43 eV (8% of ωB97M-V's).", "of_which_eV": {"zero-point": -0.22, "spin–orbit": 0.0}}, {"dissociative ionisation": "e⁻ + Si(NMe2)3(OMe) → Si(NMe2)3⁺ + OCH3 + 2 e⁻", "eV": {"ωB97M-V": 10.01, "PBE0-D3(BJ)": 9.85, "r²SCAN-D4": 9.81, "B2GP-PLYP-D3(BJ)": 9.98}, "agreement": "They agree on its sign, and span 0.20 eV (2% of ωB97M-V's).", "of_which_eV": {"zero-point": -0.09, "spin–orbit": 0.0}, "dissociation_energy_of_Si(NMe2)3(OMe)⁺_into_these_in_ωB97M-V_eV": 2.71}, {"dissociative ionisation": "e⁻ + Si(NMe2)3(OMe) → Si(NMe2)3 + OCH3⁺ (rearranged) + 2 e⁻", "eV": {"ωB97M-V": 12.41, "PBE0-D3(BJ)": 12.23, "r²SCAN-D4": 12.24, "B2GP-PLYP-D3(BJ)": 12.35}, "agreement": "They agree on its sign, and span 0.18 eV (1% of ωB97M-V's).", "of_which_eV": {"zero-point": -0.11, "spin–orbit": 0.0}, "dissociation_energy_of_Si(NMe2)3(OMe)⁺_into_these_in_ωB97M-V_eV": 5.1}, {"dissociative attachment": "e⁻ + Si(NMe2)3(OMe) → Si(NMe2)3⁻ + OCH3", "eV": {"ωB97M-V": 4.11, "PBE0-D3(BJ)": 3.97, "r²SCAN-D4": 3.93, "B2GP-PLYP-D3(BJ)": 4.25}, "agreement": "They agree on its sign, and span 0.32 eV (8% of ωB97M-V's).", "of_which_eV": {"zero-point": -0.31, "spin–orbit": 0.0}}, {"dissociative attachment": "e⁻ + Si(NMe2)3(OMe) → Si(NMe2)3 + OCH3⁻", "eV": {"ωB97M-V": 3.77, "PBE0-D3(BJ)": 3.49, "r²SCAN-D4": 3.41, "B2GP-PLYP-D3(BJ)": 3.68}, "agreement": "They agree on its sign, and span 0.36 eV (10% of ωB97M-V's).", "of_which_eV": {"zero-point": -0.25, "spin–orbit": 0.0}}, {"ion pair": "e⁻ + Si(NMe2)3(OMe) → Si(NMe2)3⁺ + OCH3⁻ + e⁻", "eV": {"ωB97M-V": 8.55, "PBE0-D3(BJ)": 8.48, "r²SCAN-D4": 8.42, "B2GP-PLYP-D3(BJ)": 8.48}, "agreement": "They agree on its sign, and span 0.13 eV (2% of ωB97M-V's).", "of_which_eV": {"zero-point": -0.12, "spin–orbit": 0.0}}]}], "notes": ["In ωB97M-V the lowest dissociative ionisation here is e⁻ + Si(NMe2)3(OMe) → Si(NMe2)2(OMe)⁺ + NMe2 + 2 e⁻, at 9.55 eV. It's the lowest in the other methods too.", "In ωB97M-V the lowest dissociative attachment here is e⁻ + Si(NMe2)3(OMe) → Si(NMe2)2(OMe)⁻ + NMe2, at 3.18 eV. It's the lowest in the other methods too."]}, "structures": [{"species": "Si(NMe2)3(OMe)", "spin": "singlet", "in_ωB97X-D3(BJ)": {"parts": [{"part": "Si", "count": 1, "Hirshfeld_charge_e": 0.48}, {"part": "NMe2", "count": 3, "distances_Å": {"Si–N": 1.716}, "Hirshfeld_charge_e": -0.11}, {"part": "OMe", "count": 1, "distances_Å": {"Si–O": 1.653}, "Hirshfeld_charge_e": -0.15}], "angles_degrees": {"N–Si–N": [106, 111, 115], "N–Si–O": [103, 108, 114]}, "zero_point_energy_eV": 8.003, "atoms_Å": "Si 0.000 0.000 0.000; C 2.357 1.468 0.031; N 1.112 1.115 0.681; C 1.027 1.578 2.051; H 2.360 1.110 -1.008; H 2.501 2.565 0.013; H 3.234 1.028 0.545; H 1.856 1.183 2.672; H 0.080 1.256 2.507; H 1.073 2.683 2.108; C -2.687 -0.379 0.413; N -1.557 0.528 0.485; C -1.944 1.918 0.599; H -2.337 -1.417 0.328; H -3.334 -0.164 -0.460; H -3.315 -0.302 1.320; H -2.481 2.110 1.548; H -1.058 2.567 0.570; H -2.618 2.226 -0.226; C -0.208 0.952 -2.553; N 0.211 -0.133 -1.691; C 1.066 -1.105 -2.337; H -0.742 0.569 -3.443; H 0.648 1.558 -2.914; H -0.894 1.626 -2.018; H 1.327 -1.906 -1.633; H 0.554 -1.565 -3.203; H 2.006 -0.651 -2.714; C 0.320 -1.843 1.903; O 0.196 -1.554 0.527; H 1.222 -1.373 2.336; H 0.403 -2.934 2.030; H -0.559 -1.492 2.473"}}, {"species": "Si(NMe2)3(OMe)⁺", "spin": "doublet", "⟨S²⟩_in_ωB97M-V": 0.76, "starts_relaxed": {"by the learned potential": 36, "by DFT": 2}, "in_ωB97X-D3(BJ)": {"parts": [{"part": "Si", "count": 1, "Hirshfeld_charge_e": 0.52, "Hirshfeld_spin": 0.01}, {"part": "NMe2", "count": 1, "distances_Å": {"Si–N": 1.674}, "Hirshfeld_charge_e": 0.03, "Hirshfeld_spin": 0.0}, {"part": "NMe2", "count": 1, "distances_Å": {"Si–N": 1.773}, "Hirshfeld_charge_e": 0.33, "Hirshfeld_spin": 0.63}, {"part": "NMe2", "count": 1, "distances_Å": {"Si–N": 1.722}, "Hirshfeld_charge_e": 0.18, "Hirshfeld_spin": 0.36}, {"part": "OMe", "count": 1, "distances_Å": {"Si–O": 1.613}, "Hirshfeld_charge_e": -0.06, "Hirshfeld_spin": 0.0}], "angles_degrees": {"N–Si–N": [97, 111, 112], "N–Si–O": [103, 111, 120]}, "zero_point_energy_eV": 7.985, "atoms_Å": "Si 0.000 0.000 0.000; C 2.306 1.516 0.154; N 0.963 1.212 0.637; C 0.631 1.829 1.919; H 2.521 0.964 -0.772; H 2.413 2.595 -0.052; H 3.068 1.234 0.900; H 1.337 1.520 2.708; H -0.381 1.537 2.241; H 0.661 2.929 1.841; C -2.769 -0.500 -0.036; N -1.705 0.486 0.013; C -2.094 1.841 -0.319; H -2.389 -1.486 0.252; H -3.205 -0.541 -1.050; H -3.571 -0.198 0.659; H -2.896 2.166 0.365; H -1.238 2.520 -0.226; H -2.494 1.888 -1.348; C 0.288 1.029 -2.573; N 0.162 -0.134 -1.709; C -0.167 -1.369 -2.407; H -0.651 1.212 -3.126; H 1.085 0.860 -3.316; H 0.538 1.923 -1.988; H -0.250 -2.201 -1.696; H -1.118 -1.268 -2.960; H 0.624 -1.604 -3.139; C 1.091 -2.090 1.336; O -0.019 -1.456 0.692; H 1.793 -1.343 1.741; H 1.621 -2.737 0.621; H 0.705 -2.704 2.161"}}], "run_times": ["ωB97X-D3(BJ) relaxations of a neutral species, with its vibrations, and its single points in four functionals and with spin–orbit coupling, and its ions at that structure, its Hartree–Fock orbitals and its dipole in small fields, in PySCF, 2 runs (28 to 33 atoms): 2,055 to 2,787 s each on 16 vCPUs (AMD EPYC).", "search over the ions' shapes, conformers and spins, with the learned potential OrbMol-v2, 5 runs (5 to 33 atoms): 34 to 351 s each on 4 vCPUs (AMD EPYC, Intel Xeon).", "ωB97X-D3(BJ) relaxations of a cation, with its vibrations, and its single points in four functionals and with spin–orbit coupling, in PySCF, 2 runs (28 to 33 atoms): 1,251 to 2,695 s each on 16 vCPUs (AMD EPYC, Intel Xeon).", "ωB97X-D3(BJ) relaxations of an anion, in PySCF (33 atoms): 1,641 s on 16 vCPUs (AMD EPYC).", "ωB97X-D3(BJ) relaxations of a neutral species, with its vibrations, and its single points in four functionals and with spin–orbit coupling, and its ions at that structure, its Hartree–Fock orbitals and its dipole in small fields, in PySCF (24 atoms): 1,472 s on 8 vCPUs (AMD EPYC).", "ωB97X-D3(BJ) relaxations of a cation, with its vibrations, and its single points in four functionals and with spin–orbit coupling, in PySCF (24 atoms): 1,682 s on 8 vCPUs (AMD EPYC).", "ωB97X-D3(BJ) relaxations of an anion, with its vibrations, and its single points in four functionals and with spin–orbit coupling, in PySCF (24 atoms): 2,317 s on 8 vCPUs (AMD EPYC).", "ωB97X-D3(BJ) relaxations of a neutral species, with its vibrations, and its single points in four functionals and with spin–orbit coupling, and its ions at that structure, its Hartree–Fock orbitals and its dipole in small fields, in PySCF, 2 runs (5 to 9 atoms): 64 to 333 s each on 4 vCPUs (AMD EPYC).", "ωB97X-D3(BJ) relaxations of a cation, with its vibrations, and its single points in four functionals and with spin–orbit coupling, in PySCF, 2 runs (5 to 9 atoms): 71 to 185 s each on 4 vCPUs (AMD EPYC, Intel Xeon).", "ωB97X-D3(BJ) relaxations of an anion, with its vibrations, and its single points in four functionals and with spin–orbit coupling, in PySCF, 2 runs (5 to 9 atoms): 70 to 236 s each on 4 vCPUs (AMD EPYC).", "ωB97X-D3(BJ) relaxations of an anion, with its vibrations, and its single points in four functionals and with spin–orbit coupling, in PySCF (28 atoms): 1,355 s on 16 vCPUs (AMD EPYC)."]}